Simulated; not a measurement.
{"fragment": "(CH3)2NNH2", "formula": "C2H8N2", "face": "Rh(111)", "about": "Part of a network of reactions for the thermal atomic layer deposition of Rh on itself. The slab was cut from the crystal at rev-vdW-DF2's lattice (a = 3.811 Å), and is 6.6 Å thick, with its lowest 50% of atoms held. In rev-vdW-DF2's tests of this slab with Cl, CO and an adatom, a finer k-mesh than the energies' moved an energy of adsorption by up to 0.01 eV (0.6%), a wider cell (where the site was the same) by 0.04 eV (2.1%), and more held layers by 0.06 eV (3.0%), where the percentages are of those energies' mean size. The clean slab has no moment in rev-vdW-DF2, but r²SCAN+rVV10 has a magnetic state that is 3 meV an atom lower, which isn't used.", "method": "Plane-wave PAW DFT. rev-vdW-DF2 made the structures and vibrations, from starts that learned potentials proposed, and r²SCAN+rVV10, optB88-vdW and RPBE are single points on those structures. optB88-vdW is close kin to rev-vdW-DF2, so their agreement shows little, and RPBE has no dispersion, so it binds large fragments too weakly. A star marks what is adsorbed. Each fragment is alone in its cell on a clean face, where a film that grows is crowded and rough. Energies are electronic, with no zero-point energy unless they say so. The slab is Rh64, with its lowest 32 atoms held, in a cell of 1.01 nm² by 25 Å, with a dipole correction. Its k-mesh is 2×2 shifted for structures and 3×3 shifted for energies, which are extrapolated from a Gaussian smearing of 0.2 eV. Each energy had a search for lower electronic states. rev-vdW-DF2's also tested for a magnet, and the other methods have spin only where it found one. Free molecules and solids were relaxed in rev-vdW-DF2 too, in cells and meshes of their own, and each method has one cutoff for them and the slab. Atoms count as bonded within 1.22 times the sum of their covalent radii plus 0.1 Å, and hollows of different stacking aren't told apart. Wavenumbers are with the slab held still, so by the reduced mass the stretch of a bond to one of its atoms is too low, by up to about half where that atom is much the lighter.", "search": "The learned potential PET-MAD relaxed 112 starts, which were made by docking it at random sites. It then tried 64 changes to the lowest. Another learned potential relaxed 144 more starts. DFT relaxed 4 of the proposed structures.", "known_errors": ["Against 9 binding energies of H, O and small molecules on Ru, Rh and Ir, derived from measurements, the mean absolute error was 0.33 eV (29% of the mean size) in rev-vdW-DF2, 0.49 (43%) in r²SCAN+rVV10, 0.33 (29%) in optB88-vdW and 0.29 (25%) in RPBE. In rev-vdW-DF2, all of them were too strong. RPBE's error is mostly that of NH₃ and two alkanes, which it binds too weakly or not at all. In rev-vdW-DF2, 7 differences between them of over 0.2 eV (0.61 on average) were 25% off, and 100% had the right sign. So rev-vdW-DF2 missed our pass mark (0.2 eV and 25%, with differences under 50% off and 85% right in sign). Trends between faces are barely tested. No measured case had a halogen, a precursor or a large ligand, or was on Mo or a compound.", "A random 75 early fragments were searched again, about three times as hard and from another seed. In rev-vdW-DF2 that found a state over 0.1 eV lower (3% of a mean formation energy) in 6 of them, by at most 0.8 eV. The larger ones among them had had about 50 to 65 starts on PET-MAD, where later ones have 112."], "adsorption_energy_eV": {"reaction": "(CH3)2NNH2(g) → (CH3)2NNH2*", "rev-vdW-DF2": -1.7, "r²SCAN+rVV10": -1.99, "optB88-vdW": -1.72, "RPBE": -0.36, "range": "1.63 eV, 113% of their mean size (0.29 eV without RPBE)", "signs": "agree"}, "formation_energy_eV": {"reaction": "2 CH4(g) + 2 NH3(g) → (CH3)2NNH2* + 3 H2(g)", "rev-vdW-DF2": 1.69, "r²SCAN+rVV10": 1.76, "optB88-vdW": 1.65, "RPBE": 3.55, "range": "1.90 eV, 88% of their mean size (0.11 eV without RPBE)", "signs": "agree"}, "desorption": {"about": "Whole, by detailed balance with an ideal gas, assuming that every collision sticks with no barrier, on 15 sites a nm². It may react sooner. The adsorbate's atoms vibrate harmonically on a rigid slab, with imaginary modes and those under 50 cm⁻¹ raised to that, which understates the entropy of what is loosely bound.", "°C": [200, 300, 400], "rev-vdW-DF2_zero_point_change_on_adsorbing_eV": 0.06, "free_energy_of_adsorption_at_10_Pa_eV": {"rev-vdW-DF2": [-0.32, -0.05, 0.22], "r²SCAN+rVV10": [-0.6, -0.33, -0.06], "optB88-vdW": [-0.34, -0.07, 0.2]}, "log10_rate_constant_per_s": {"rev-vdW-DF2": [0.6, 3.6, 5.6], "r²SCAN+rVV10": [-2.4, 1.1, 3.5], "optB88-vdW": [0.4, 3.4, 5.5], "range": [3.0, 2.5, 2.1]}, "unbound_at_this_structure_or_too_weakly_bound_for_a_rate_in": ["RPBE"]}, "in_rev-vdW-DF2": {"bonded": "N to 1 Rh (×2)", "bonds_to_the_slab_Å": {"N5–Rh(s)": [2.22], "N10–Rh(s)": [2.12]}, "own_bonds_Å": {"C1–N5": 1.48, "N5–C6": 1.48, "N5–N10": 1.49}, "bader_charge_e": 0.26, "bader_charges_e": {"C1": 0.27, "N5": -0.62, "C6": 0.27, "N10": -0.67}, "work_function_eV": {"clean": 5.43, "with_it": 3.72}, "d_band_centre_of_the_bonded_atoms_when_clean_eV": -1.77, "largest_move_of_a_slab_atom_Å": 0.12, "wavenumbers_cm-1": "46 94 107 202 207 286 295 362 399 426 515 534 726 896 976 1040 1068 1078 1154 1187 1282 1372 1395 1402 1414 1422 1432 1538 2874 2881 2943 2958 3033 3036 3282 3374", "poses_and_their_eV_above_it_on_the_structures_mesh": [["N to 1 Rh (×2)", 0.0], ["N to 1 Rh", 0.18], ["N to 1 Rh", 0.26]], "structure_Å": "C1 0.00 0.00 3.01; H2 0.64 0.73 2.50; H3 0.52 -0.97 3.01; H4 -0.22 0.32 4.05; N5 -1.26 -0.16 2.24; C6 -2.16 -1.09 2.96; H7 -3.13 -1.14 2.42; H8 -1.71 -2.09 2.95; H9 -2.31 -0.75 4.00; N10 -1.93 1.16 2.13; H11 -1.31 1.88 2.51; H12 -2.81 1.14 2.66; Rh(s) -0.93 -0.71 0.12; Rh(s) -2.27 1.62 0.08"}, "run_times": ["a search for a fragment's poses with the learned potential PET-MAD (76 atoms): 372 s on 16 vCPUs (AMD EPYC).", "relaxations with a learned potential, and not DFT (76 atoms): 19 s on one shared H100.", "rev-vdW-DF2 relaxation of a slab, 5 runs (64 to 76 atoms): 27 to 305 s each on 16 vCPUs (AMD EPYC).", "rev-vdW-DF2 single point on a slab, with a search for lower electronic states, 3 runs (64 to 76 atoms): 18 to 354 s each on 16 vCPUs (AMD EPYC).", "r²SCAN+rVV10 single point on a slab, with a search for lower electronic states, 2 runs (64 to 76 atoms): 101 to 201 s each on 16 vCPUs (AMD EPYC).", "optB88-vdW single point on a slab, with a search for lower electronic states, 2 runs (64 to 76 atoms): 40 to 67 s each on 16 vCPUs (AMD EPYC).", "RPBE single point on a slab, with a search for lower electronic states, 2 runs (64 to 76 atoms): 29 to 58 s each on 16 vCPUs (AMD EPYC).", "rev-vdW-DF2 force constants of an adsorbate by finite differences in the DFT code, 2 runs (76 atoms): 577 to 751 s each on 16 vCPUs (AMD EPYC)."]}